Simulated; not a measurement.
{"formula": "TlSbS2", "space_group": "P-1", "property": "relaxed structure and formation energy", "method": {"name": "r²SCAN+rVV10", "program": "our DFT code", "known_error": "On compounds with a large volume per atom in our tests, it missed measured formation enthalpies by 0.06 eV per atom and volumes by 1.7% on average. Its competing phases and elements may have used any of our builds. Put on one zero, their energies agreed within 0.13 meV per atom in nine of ten, but about one magnetic run in fifty ended in another state."}, "notes": ["The values with spin–orbit coupling rest on a further run, with no atom moved. All the others leave it out. In our tests on six compounds, our DFT code and VASP differed by 0.01 eV per atom on average in the coupling's effect on the formation energy.", "The hull is built from a list of measured and predicted phases of these elements, in the same method. Most of those were relaxed by a learned potential and then loosely by DFT, which in a few left the potential's cell as it was.", "Without spin–orbit coupling, which lowers free atoms of Tl, Pb, Bi and Po, the cohesive energy is too high.", "A label such as Tl1 counts that element's sites, in the structure's order.", "The formation energy is relative to hcp Tl, rhombohedral Sb and orthorhombic S₈.", "The gap in r²SCAN+rVV10 is typically 20 to 30% too narrow, by our tests."], "structure": {"cell": {"a": 6.148, "b": 6.319, "c": 11.78, "alpha": 101.37, "beta": 97.6, "gamma": 104.03}, "sites": [["Tl", "2i", 0.0606, 0.3087, 0.1613], ["Tl", "2i", 0.3987, 0.7169, 0.5841], ["Sb", "2i", 0.095, 0.2168, 0.6556], ["Sb", "2i", 0.468, 0.7854, 0.0939], ["S", "2i", 0.0877, 0.1824, 0.4058], ["S", "2i", 0.1271, 0.2134, 0.8803], ["S", "2i", 0.4863, 0.8125, 0.8613], ["S", "2i", 0.499, 0.7795, 0.3251]], "relaxed_in": "r²SCAN+rVV10", "before_relaxation": {"source": "a measured one from the Crystallography Open Database", "space_group": "P-1", "cell": {"a": 6.123, "b": 6.293, "c": 11.838, "alpha": 101.34, "beta": 98.39, "gamma": 103.21}, "sites": [["Tl", "2i", 0.0616, 0.3084, 0.1619], ["Tl", "2i", 0.3944, 0.7154, 0.582], ["Sb", "2i", 0.0961, 0.2163, 0.6583], ["Sb", "2i", 0.4641, 0.7844, 0.093], ["S", "2i", 0.088, 0.18, 0.4044], ["S", "2i", 0.132, 0.221, 0.8806], ["S", "2i", 0.485, 0.811, 0.8603], ["S", "2i", 0.499, 0.778, 0.3231]]}}, "values": {"formation_energy_eV_per_atom": -0.419, "energy_above_hull_meV_per_atom": 0, "cohesive_energy_eV_per_atom": 3.24, "band_gap_eV": 1.5, "gap_is_direct": false, "least_direct_gap_eV": 1.52, "density_g_per_cm3": 6.06, "volume_Å3_per_atom": 26.72, "magnetic_order": "none", "formation_energy_with_spin_orbit_eV_per_atom": -0.377, "band_gap_with_spin_orbit_eV": 1.45, "least_direct_gap_with_spin_orbit_eV": 1.45, "dimensions_of_bonding": 3, "is_polar": false, "nearest_neighbours_Å": {"Sb–S": 2.42, "Tl–S": 3.03}, "neighbours": {"Tl1": "7 S at 3.09 to 3.58 Å and 2 Sb at 3.71 and 3.73 Å", "Tl2": "6 S at 3.03 to 3.53 Å, 1 Sb at 3.58 Å and 1 Tl at 3.63 Å [1 more S at 3.67 Å]", "Sb1": "4 S at 2.42 to 2.90 Å, 2 Tl at 3.58 and 3.73 Å and 1 Sb at 3.72 Å [SbS₄, all to one side, with angles of 84 to 174°]", "Sb2": "4 S at 2.43 to 2.79 Å, 1 Tl at 3.71 Å and 2 Sb at 3.72 and 3.80 Å [SbS₄, all to one side, with angles of 86 to 174°]", "S1": "2 Sb at 2.42 and 2.90 Å and 4 Tl at 3.05 to 3.53 Å", "S2 and S4": "2 Sb at 2.47 to 2.71 Å (92 to 94° apart) and 3 Tl at 3.03 to 3.58 Å", "S3": "2 Sb at 2.43 and 2.79 Å (93° apart) and 3 Tl (1 at 3.09, 1 at 3.15 and 1 at 3.22 Å)"}, "lowest_mixture_of_other_formulas": [{"formula": "TlSb3S5", "space_group": "P2_1/c", "share_of_atoms": 0.562, "formation_energy_eV_per_atom": -0.365, "structure_is_from": "the Materials Project"}, {"formula": "Tl3SbS3", "space_group": "R3m", "share_of_atoms": 0.438, "formation_energy_eV_per_atom": -0.427, "structure_is_from": "the Materials Project"}], "energy_above_that_mixture_meV_per_atom": -27}, "measured": ["Measured at an unlisted temperature: a = 6.123 Å, b = 6.293 Å, c = 11.838 Å, α = 101.34°, β = 98.39° and γ = 103.21° (Rey et al., Acta Crystallographica C, 1983; COD 9007704). The relaxed volume is 0.2% larger. In the measured cell, the relaxed fractional coordinates put every atom within 0.05 Å of its measured place.", "The measured optical gap is 1.85 eV, at an unstated temperature, by optical absorption, on a film, taken here to be of the form with space group P-1 (Estrella et al., 2002).", "The measured hardness is 0.346 GPa, a Vickers hardness, under a 25 g load, by indentation, on synthetic grains (Dickson and Radtke, American Mineralogist, 1978).", "The measured melting point is 757 K, by differential thermal analysis (quoted by Dickson and Radtke, American Mineralogist, 1978).", "Measured: band gap 1.54 eV (300 K, indirect, electroabsorption).", "Measured: band gap 1.56 eV (300 K, indirect, reflectivity).", "Measured: band gap 1.42 eV (thermal gap, conductivity vs temperature).", "Measured: density 6.1 g/cm³ (weissbergite, X-ray).", "Measured: density 5.79 g/cm³ (weissbergite).", "Measured: smallest direct gap 1.69 eV (300 K, reflectivity).", "Measured: volume 26.66 Å³/atom (diffraction)."], "notes_on_the_results": {"notes": ["DFT reaches this structure both by itself and after a learned potential has taken the relaxation's first steps. No distortion of lower symmetry was looked for, except any that an order of spins or orbitals brings, so the crystal may be unstable against one.", "Through its 7 S, Tl1 shares edges with 5 Tl and 3 Sb, and corners with 5 Tl and 8 Sb. Through its 6 S, Tl2 shares edges with 6 Tl and 3 Sb, and corners with 3 Tl (Tl–S–Tl 141 to 158°) and 6 Sb. Through its 4 S, Sb1 shares edges with 3 Tl and 2 Sb, and corners with 8 Tl. Through its 4 S, Sb2 shares edges with 3 Tl and 2 Sb, and corners with 6 Tl.", "The strongest bonds, judged by their lengths, form a three-dimensional network, which would be layers without the Tl–S bonds of 3.51 Å or more.", "Another structure of this formula, one from the Materials Project in space group P-1 too but with its atoms arranged differently, lies 17 meV per atom above the crystal.", "No moments survive from a start with parallel spins.", "The band gap is indirect, from a point near k = (−0.43, 0.15, 0.15) to a point near k = (−0.46, 0.06, 0.21). At their nearest, the two edges' k-points lie 0.10 Å⁻¹ apart. The least direct gap lies at a point near k = (−0.44, 0.13, 0.18). Here k is in the reciprocal axes of the conventional cell."]}, "run_times": {"relaxation_and_ground_state": ["Our DFT code, r²SCAN+rVV10 single point, 2 runs (16 atoms, 24 k-points, spin-polarised): 5 to 6 s each on 16 vCPUs (AMD EPYC).", "Our DFT code, r²SCAN+rVV10 single point (16 atoms, 18 k-points): 12 s on 4 vCPUs (Intel Xeon).", "Our DFT code, r²SCAN+rVV10 relaxation, 4 runs (16 atoms): from 7 s (18 k-points, 7 steps) to 17 s (108 k-points, 4 steps) on 16 vCPUs, summing to 49 s.", "Our DFT code, r²SCAN+rVV10 single point with band energies, 4 runs (16 atoms, 24 k-points): from 6 s (bands at 33 k-points) to 13 s (bands at 132 k-points) on 16 vCPUs (AMD EPYC), summing to 31 s.", "Our DFT code, r²SCAN+rVV10+SOC single point with band energies (16 atoms, 18 k-points, bands at 15 k-points): 14 s on 16 vCPUs (AMD EPYC).", "Together these used 29 vCPU-minutes."]}}